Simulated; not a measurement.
{"formula": "V5FeSi2", "space_group": "P-4m2", "property": "relaxed structure and formation energy", "method": {"name": "r²SCAN", "program": "dft", "known_error": "On magnetic metals in our tests, it missed measured formation enthalpies by 0.08 eV per atom and volumes by 2% on average. Its competing phases and elements may have used one too. Put on one zero, their energies agreed within 0.13 meV per atom in nine of ten, but about one magnetic run in fifty ended in another state."}, "notes": ["A learned potential took the relaxation's first steps, and DFT finished it. No distortion of lower symmetry was looked for, except any that an order of spins or orbitals brings, so the crystal may be unstable against one.", "The hull is built from a list of measured and predicted phases of these elements, in the same method. Most of those were relaxed by a learned potential and then loosely by DFT, which in a few left the potential's cell as it was.", "In our tests the cohesive energies of 22 transition metals missed by 0.4 eV per atom on average, and a compound carries its elements' errors in proportion.", "The states at the Fermi level are averaged over about 0.1 eV.", "A label such as V1 counts that element's sites, in the structure's order.", "The formation energy is relative to bcc V, ferromagnetic bcc Fe and diamond Si.", "Our list of phases has no other structure of this formula, so none was compared.", "r²SCAN puts the magnetic metals Cr, Fe and Co too low in energy beside many of their compounds, so one that has been made can seem unstable, most of all where that element is among its competing phases. In our tests, the formation energies of CoSb, Co₂P, Zr₂Co, HfCo₂, FeGe, FeSi and Cr₃Si lay about 0.1 to 0.2 eV per atom above measured ones, but those of Pt's alloys with Cr or Fe (CrPt₃, FePt, FePt₃ and Fe₃Pt) lay about as far below.", "r²SCAN can give a metal moments that are too large, or that the real one lacks, and can choose the wrong order."], "values": {"formation_energy_eV_per_atom": -0.489, "energy_above_hull_meV_per_atom": 0, "cohesive_energy_eV_per_atom": 5.16, "band_gap_eV": 0.0, "states_at_fermi_level_per_eV_per_atom": 0.52, "unenhanced_sommerfeld_coefficient_mJ_per_K2_per_mol_of_atoms": 1.22, "density_g_per_cm3": 6.18, "volume_Å3_per_atom": 12.31, "magnetic_order": "antiferromagnetic", "kind_of_order_is_decided_in_this_method": true, "net_moment_μB_per_formula_unit": 0.0, "dimensions_of_bonding": 3, "is_polar": false, "nearest_neighbours_Å": {"V–V": 2.3, "V–Fe": 2.32, "V–Si": 2.57}, "neighbours": {"V1": "2 Fe at 2.32 Å (180° apart), 4 Si at 2.57 Å and 8 V at 2.82 Å", "V2": "8 V (2 at 2.30 to 2.31 and 6 at 2.82 to 2.84 Å), 4 Si (1 at 2.57, 2 at 2.58 and 1 at 2.60 Å) and 2 Fe at 2.83 Å", "Fe": "10 V (2 at 2.32 and 8 at 2.83 Å) and 4 Si at 2.58 Å", "Si": "10 V (4 at 2.57, 4 at 2.58 and 2 at 2.60 Å) and 2 Fe at 2.58 Å [icosahedron]"}, "shortest_distances_of_other_pairs_Å": {"Si–Si": 3.99}, "lowest_mixture_of_other_formulas": [{"formula": "V3Si", "space_group": "Pm-3n", "share_of_atoms": 0.5, "formation_energy_eV_per_atom": -0.509, "structure_is_from": "the Materials Project"}, {"formula": "V5Si3", "space_group": "I4/mcm", "share_of_atoms": 0.333, "formation_energy_eV_per_atom": -0.622, "structure_is_from": "the Materials Project"}, {"formula": "VFe3", "space_group": "Immm", "share_of_atoms": 0.167, "formation_energy_eV_per_atom": -0.115, "structure_is_from": "our own calculations"}], "energy_above_that_mixture_meV_per_atom": -8}, "structure": {"cell": {"a": 4.609, "c": 4.635}, "sites": [["V", "1a", 0, 0, 0], ["V", "4k", 0.2503, 0.5, 0.2488], ["Fe", "1d", 0, 0, 0.5], ["Si", "2g", 0, 0.5, 0.7523]], "relaxed_in": "r²SCAN", "before_relaxation": {"source": "a guess, made by putting other elements into another crystal's structure, and relaxing or resizing it with learned potentials", "space_group": "P-4m2", "cell": {"a": 4.603, "c": 4.605}, "sites": [["V", "1a", 0, 0, 0], ["V", "4k", 0.2516, 0.5, 0.2483], ["Fe", "1d", 0, 0, 0.5], ["Si", "2g", 0, 0.5, 0.7471]]}}, "notes_on_the_results": {"notes": ["The relaxed crystal is itself among the listed phases, one built by analogy with a form of V₅CrSi₂."]}, "run_times": {"relaxation_and_ground_state": ["The learned potential PET-OMat, first guess at the structure, which DFT may not use (8 atoms): 12 s on 4 vCPUs (AMD EPYC).", "r²SCAN single point, 7 runs (spin-polarised): from 24 s (8 atoms, 5×5×5 k-mesh) to 2.3 min (16 atoms, 216 k-points, light settings) on 4 vCPUs, summing to 8.6 min.", "r²SCAN single point (32 atoms, 108 k-points, spin-polarised, light settings): 93 s on 16 vCPUs (AMD EPYC).", "r²SCAN relaxation, 3 runs (spin-polarised): from 16 s (8 atoms, 360 k-points, 5 steps) to 58 s (16 atoms, 486 k-points, 5 steps) on 16 vCPUs (AMD EPYC), summing to 93 s.", "r²SCAN single point, 11 runs: from 9 s (8 atoms, 432 k-points, light settings) to 79 s (8 atoms, 896 k-points, spin-polarised) on 4 vCPUs, summing to 6.3 min.", "r²SCAN single point, 7 runs (16 atoms, spin-polarised): from 11 s (216 k-points, light settings) to 41 s (486 k-points) on 16 vCPUs (AMD EPYC), summing to 2.3 min.", "r²SCAN single point with band energies (16 atoms, 486 k-points, bands at 121 k-points, spin-polarised): 63 s on 16 vCPUs (AMD EPYC).", "Together these used 2.7 vCPU-hours."]}}